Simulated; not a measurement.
{"formula": "TlH2Br3", "space_group": "C2/c", "property": "point defect", "of": {"defect": "H vacancy"}, "method": {"name": "r²SCAN+rVV10 supercell at one k-point, searched from several starting structures in PBEsol, corrected for its size, and set against HSE06's band edges", "program": "VASP 6.6.1, with our DFT code for the band edges and the permittivity, and pydefect 0.10.1 for the correction"}, "notes": ["The remaining notes are on the crystal's structure and ground state.", "Without spin–orbit coupling, the gap in r²SCAN+rVV10 of a halide of Tl or Pb is typically about 10% too narrow.", "With spin–orbit coupling a gap in r²SCAN+rVV10 is usually too narrow, so it needn't be nearer the real one than the gap without."], "caution": "Some of these results are doubtful; see the notes after them.", "structure": {"cell": {"a": 11.077, "b": 8.351, "c": 7.578, "beta": 123.63}, "sites": [["Tl", "4e", 0, 0.1667, 0.25], ["H", "8f", 0.1296, 0.3901, 0.7732], ["Br", "4e", 0, 0.7805, 0.25], ["Br", "8f", 0.2156, 0.4751, 0.2543]], "relaxed_in": "r²SCAN+rVV10", "starting_structure": "a calculated one from the Alexandria database"}, "values": {"stable_charges": null, "transition_levels": null, "formation_energy_with_fermi_level_at_valence_band_top_eV": null, "formation_energy_with_fermi_level_in_mid_gap_eV": null}, "ground_state": {"method": "r²SCAN+rVV10", "program": "our DFT code", "energy_above_hull_meV_per_atom": 21, "magnetic_order": "none"}, "notes_on_the_results": {"notes": ["By its imaginary polar vibration the perfect crystal would distort at 0 K, and these numbers are for the undistorted form.", "Charges from +1 to −1 were calculated, in a supercell of 48 atoms whose images lie 11.1 Å apart. There, at one mean-value k-point, away from Γ, VASP relaxed four defect structures with PBEsol, and then, with r²SCAN+rVV10, the best at each charge that the defect held. A relaxation stops, often at its first step in the second functional, once it is predicted to gain under 4 meV more in the first or 8 meV in the second, and that gain is counted. One that runs out of steps may have up to 50 meV left. The size correction (after Kumagai and Oba) uses a static permittivity taken as 16 to 27 by axis. In our DFT code's perturbation theory with r²SCAN a polar vibration is imaginary, at 24i cm⁻¹, so the crystal has no static permittivity of its own, and that vibration is taken as real and very soft.", "The band edges are HSE06's, by our DFT code, 4.7 eV apart. Aligned by the mean electrostatic potential, HSE06's valence-band top lies 0.41 eV below r²SCAN+rVV10's, and its conduction-band bottom 0.23 eV above r²SCAN+rVV10's, whose gap is 4.05 eV with the supercell's settings. These values leave out spin–orbit coupling, which narrows the ground state's gap by 0.37 eV. Unless it is said below, a deep level stays put while those edges move, so its depth changes by that edge's shift.", "The defect's levels aren't settled, since at a charge of +1 the whole cell rearranged. Started from the same rearrangement, the perfect supercell gains nothing that matters in PBEsol, so the rearrangement is the defect's own, and reaches too far for this cell.", "The study goes on without counting those runs of the defect, so none of the numbers below is settled. That leaves no calculated state at a charge of +1, though one there may be stable. It may lie far lower, so any formation energy below may be far too high, and any charge beyond those that were calculated is a guess. As the Fermi level rises through the gap, the defect's charge goes from 0 to −1. (0/−1) lies 1.09 eV above the valence-band top and 3.61 eV below the conduction-band bottom. A missing state could only deepen the acceptor level.", "At a charge of −1, its nearest Br (at first 1.53 Å away) moves about 0.2 Å outwards. At a charge of 0, with one unpaired electron and 90% of the atoms' spin on two Br, its nearest Br (at first 1.53 Å away) moves about 0.3 Å inwards.", "Formation energy, not settled: −0.45 eV with the Fermi level in mid-gap (0.82 eV at the valence-band top and −2.79 eV at the conduction-band bottom), with a chemical potential, counted from the element at 0 K, of −0.28 eV for H, in equilibrium with solid HBr from the Materials Project, solid TlHBr₂ from Alexandria and solid Tl₂Br₃ from the Materials Project. By these energies the crystal can't form from Br₂ and H₂ at 1000 K and 1 bar (−1.08 eV for Br and −0.71 eV for H), so, of the growths that its competing phases allow, the one that needs the least of those gases is taken, whether or not it is the best. Under the conditions that favour it least, it costs 0.28 eV more. Where the energy is below zero, the defect would form until it had moved the Fermi level. These energies put the crystal 21 meV per atom above its competing phases of other formulas, which is within the functional's error, so it is taken as level with them, which narrows the chemical potentials' range or fixes them.", "At a charge of 0 the defect can capture an electron from the conduction-band bottom, which frees 3.61 eV. Its luminescence isn't settled, since its levels aren't, so these numbers are only for information. The atoms then move, by 11.6 amu^½ Å in mass-weighted distance, and give 1.42 eV to phonons, so the emission peaks at 2.19 eV. Of that relaxation, 0.39 eV is the correction for the cell's size, mostly for the ions' polarisation beyond it. The motion and its forces are only those within the cell. By the forces that set off that motion, the phonons' mean energy is 45 meV, and so the Huang–Rhys factor is 32. That makes the band 0.60 eV wide at half its height in the cold, and 0.71 eV at 300 K. The two states' parabolas cross 0.84 eV up, which is the classical barrier to capture without light. Any error in HSE06's gap passes into these energies.", "At a charge of +1 at least one starting structure didn't settle, or rearranged the whole cell, and is left out.", "These further numbers aren't settled. A state at a charge of +1 isn't counted, since the whole cell rearranged. If it is counted, then by r²SCAN+rVV10's own states, at +1, 0 and −1, (+1/−1) lies 1.40 eV above the valence-band top. In PBEsol the perfect supercell rearranges too, and falls by 0.43 eV, so a rearranged cell's energy may include a gain that isn't the defect's.", "The test by which the rearrangement is called the defect's own counts from a perfect supercell that had already rearranged with no defect. By PBEsol, that cell's atoms had moved by 0.34 Å in the root mean square, and it had fallen by 0.43 eV (9 meV per atom). So at the search's rough settings the crystal itself isn't stable, and the rearrangement may not be the defect's own.", "The remaining notes are on the crystal's structure and ground state.", "The crystal's relaxation moved far from the starting structure."], "on_the_method": {"known_error": "This sort of defect wasn't checked systematically, but donors' levels deeper than 0.1 eV were 0.4 eV from measured ones on average, and anion vacancies' 0.6 eV; formation energies were 0.5 eV off for Schottky and Frenkel pairs, nearly all in halides, and a like calculation of neutral oxygen vacancies was 0.8 eV off."}}, "run_times": {"this_property": ["Our DFT code, r²SCAN single point, 2 runs (12 atoms): 4 s (36 k-points) and 10 s (144 k-points) on 4 vCPUs (AMD EPYC).", "Our DFT code, r²SCAN single point with band energies (12 atoms, 36 k-points, bands at 75 k-points): 5 s on 16 vCPUs (AMD EPYC).", "Our DFT code, r²SCAN single point with band energies, 2 runs (12 atoms): 6 s (36 k-points, bands at 17 k-points) and 7 s (75 k-points, bands at 4 k-points) on 4 vCPUs (AMD EPYC).", "Our DFT code, HSE06 single point with band energies (12 atoms, 18 k-points, bands at 3 k-points): 39 s on 16 vCPUs (Intel Xeon).", "Our DFT code, r²SCAN DFPT Γ-point phonons, permittivity and Born charges with their ground state (12 atoms, 36 k-points, further k-points of its own for the field's response): 41 s on 16 vCPUs (Intel Xeon).", "pydefect, finite-size charge corrections, 6 runs: 2 s each on 4 vCPUs, summing to 12 s.", "Its runs, timed or not, include those on the perfect crystal, and any on an element, but not those behind its hull of competing phases."]}}